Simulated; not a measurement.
{"formula": "C4H10N8O6Sr", "space_group": "P-1", "property": "Bader charges", "method": {"name": "r²SCAN+rVV10, with Bader's analysis of the density", "program": "our DFT code", "known_error": "In our tests on over 100 crystals, our DFT code's and VASP's mean charges of an element differed by 0.01 e in the median, and by about 0.3 e at most, in perchlorates, where our DFT code's match a calculation with all the electrons."}, "notes": ["Sites are numbered by element in the order of the structure's list, and are given only where an element's atoms differ by 0.05 e or more.", "A Bader charge is not an oxidation state: in a salt it's usually smaller, and in an alloy it also counts how the atoms share the space.", "Our own script averages the atoms' charges, and gives any maximum of the density on a bond between two like atoms of a non-metal or metalloid to those atoms.", "The remaining notes are on the crystal's structure and ground state.", "The gap in r²SCAN+rVV10 is typically 20 to 30% too narrow, by our tests."], "structure": {"cell": {"a": 7.349, "b": 7.444, "c": 11.478, "alpha": 71.66, "beta": 85.15, "gamma": 65.03}, "sites": [["Sr", "2i", 0.1905, 0.2148, 0.4673], ["C", "2i", 0.0096, 0.6945, 0.0546], ["C", "2i", 0.1165, 0.2543, 0.7676], ["C", "2i", 0.4112, 0.4006, 0.9134], ["C", "2i", 0.4406, 0.667, 0.2547], ["O", "2i", -0.0102, 0.0837, 0.3549], ["O", "2i", 0.1761, 0.5532, 0.5079], ["O", "2i", 0.2303, 0.1657, 0.6965], ["O", "2i", 0.3185, 0.7585, 0.3223], ["O", "2i", 0.3857, 0.1502, 0.2781], ["O", "2i", 0.4384, 0.8261, 0.5132], ["N", "2i", 0.0428, 0.5609, 0.2561], ["N", "2i", 0.1177, 0.5342, 0.1447], ["N", "2i", 0.1402, 0.1657, 0.8973], ["N", "2i", 0.2814, 0.932, 0.0676], ["N", "2i", 0.2916, 0.9795, 0.9532], ["N", "2i", 0.311, 0.5566, 0.8188], ["N", "2i", 0.401, 0.5169, 0.7129], ["N", "2i", 0.4315, 0.7464, 0.1266], ["H", "2i", 0.0305, 0.7165, 0.9577], ["H", "2i", 0.1014, 0.81, 0.7142], ["H", "2i", 0.0975, -0.0099, 0.318], ["H", "2i", 0.2333, 0.6228, 0.4365], ["H", "2i", 0.2522, 0.5328, 0.5808], ["H", "2i", 0.3245, 0.2726, 0.2066], ["H", "2i", 0.412, 0.7938, 0.4415], ["H", "2i", 0.3779, 0.3849, 0.0085], ["H", "2i", 0.4184, 0.7235, 0.5862], ["H", "2i", 0.4786, 0.9366, 0.7381]], "relaxed_in": "r²SCAN+rVV10", "starting_structure": "a measured one from the Crystallography Open Database"}, "values": {"mean_charges_e": {"Sr": 1.71, "C": 1.44, "O": -1.28, "N": -0.64, "H": 0.53}, "charges_of_unlike_sites_e": {"C1": 1.03, "C2": 1.83, "C3": 1.03, "C4": 1.88, "N1": -0.79, "N2": -0.83, "N3": -0.88, "N4": -0.03, "N5": -0.03, "N6": -0.8, "N7": -0.84, "N8": -0.9, "H1": 0.16, "H2": 0.62, "H3": 0.63, "H4": 0.64, "H5": 0.62, "H6": 0.61, "H7": 0.63, "H8": 0.16, "H9": 0.62, "H10": 0.63}, "mean_basin_volumes_Å3": {"Sr": 16.6, "C": 6.5, "O": 16.5, "N": 12.7, "H": 2.6}}, "ground_state": {"method": "r²SCAN+rVV10", "program": "our DFT code", "energy_above_hull_meV_per_atom": 248, "magnetic_order": "none"}, "run_times": {"this_property": ["Our DFT code, r²SCAN+rVV10 single point with Bader charges (58 atoms, 75 k-points): 39 s on 16 vCPUs (AMD EPYC)."]}}